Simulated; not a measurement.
{"formula": "TlMgCrF6", "space_group": "Ima2", "property": "effective masses", "method": {"name": "r²SCAN+U without spin–orbit coupling or phonons, as the bare bands' conductivity masses, averaged over each edge's carriers at 300 K", "program": "The DFT code and BoltzTraP2 26.3.1"}, "notes": ["A carrier's mass is the harmonic mean over directions.", "The distance to the next band is the least at one k-point, among the states within 0.1 eV of the edge.", "The moments are held in their order, which a real crystal may have lost at 300 K. Another order, even of nearly the same energy, can halve or double a heavy mass.", "Values are capped at 50 mₑ. A heavier mass is only rough, and the interpolation's noise can make it far too light.", "These masses can depend strongly on the U, and with the same U two codes differed by a quarter in one of our tests. Real carriers in such a crystal may hop as small polarons, which are left out.", "Coordinates of k are in the reciprocal axes of the conventional cell.", "The remaining notes are on the crystal's structure and ground state.", "In our tests on five chlorides and bromides, the gap in r²SCAN with a U was up to 1.5 eV too narrow. We have tested no fluoride, whose gap may be several eV too narrow.", "r²SCAN+U can choose the wrong magnetic order, or give one to a crystal that really has none."], "caution": "Some of these results are doubtful; see the notes after them.", "values": {"electron_mass_mₑ": 2.7, "electron_masses_by_direction_mₑ": {"along c": 0.9, "along b": "over 50", "along a": "over 50"}, "electron_density_of_states_mass_mₑ": 7.8, "effective_density_of_conduction_states_at_300_K_per_cm3": 5.5e+20, "conduction_bottom_at": "Γ", "distance_to_the_next_conduction_band_of_its_spin_eV": 0.49, "hole_mass_mₑ": 27, "hole_masses_by_direction_mₑ": {"along a": 9.9, "along b": "over 50", "along c": "over 50"}, "hole_density_of_states_mass_mₑ": 18, "effective_density_of_valence_states_at_300_K_per_cm3": 2e+21, "valence_top_at": "zone-boundary point k = (0, 0.5, 0.5)", "distance_to_the_next_valence_band_of_its_spin_eV": 0.09}, "structure": {"cell": {"a": 7.252, "b": 10.238, "c": 7.271}, "sites": [["Tl", "4b", 0.25, 0.1605, 0], ["Mg", "4a", 0, 0, 0.4061], ["Cr", "4b", 0.25, 0.7498, 0.1515], ["F", "4b", 0.25, 0.0732, 0.3909], ["F", "4b", 0.25, 0.6865, 0.4015], ["F", "8c", 0.0592, 0.6305, 0.095], ["F", "8c", 0.0634, 0.6253, 0.7055]], "relaxed_in": "r²SCAN+U (U = 1 eV on Cr)", "starting_structure": "a calculated one from the Alexandria database"}, "ground_state": {"method": "r²SCAN+U", "program": "dft", "energy_above_hull_meV_per_atom": 0, "magnetic_order": "antiferromagnetic", "kind_of_order_is_decided_in_this_method": false}, "notes_on_the_results": {"notes": ["Electrons, whose edge lies at Γ: 0.90 mₑ along c, 120 along b and 140 along a, with a harmonic mean of 2.65. Their density-of-states mass, with all bands and valleys, is 7.84 mₑ. At the edge's own wavevector, the next band of its spin lies 0.67 eV higher. Among the states within 0.1 eV of the edge, that vertical distance falls to about 0.49 eV.", "Holes, whose edge lies at the zone-boundary point k = (0, 0.5, 0.5): 9.94 mₑ along a, 130 along b and 210 along c, with a harmonic mean of 26.6. Their density-of-states mass, with all bands and valleys, is 18.2 mₑ. At the edge's own wavevector, the next band of its spin lies 0.20 eV lower. Among the states within 0.1 eV of the edge, that vertical distance falls to about 0.09 eV.", "HSE06 puts the valence top at zone-boundary point k = (0, 1, 0), so the holes' masses may differ from these.", "The remaining notes are on the crystal's structure and ground state.", "The crystal's relaxation began in space group Imma with 18 atoms in the primitive cell, and didn't keep that symmetry.", "The magnetic order is undecided, since the lowest states are too close to rank with confidence.", "The gap depends on the order: in r²SCAN+U and on the same k-points, another state, with a net moment of 3.0 μB per formula unit, has a gap that is 0.45 eV narrower."], "on_the_method": {"known_error": "We have no test on magnets or on bands as narrow as its holes', whose masses depend strongly on the functional and the U, and whose real carriers often hop as small polarons."}}, "run_times": {"this_property": ["r²SCAN+U single point with band energies, 5 runs (18 atoms, 5×5×5 k-mesh, spin-polarised): from 16 s (bands at 57 k-points) to 2.6 min (bands at 320 k-points) on 16 vCPUs, summing to 7.5 min.", "BoltzTraP2, band interpolation and Boltzmann transport (18 atoms, 8 bands, 584 irreducible k-points): 7 s on 4 vCPUs (Intel Xeon).", "Together these used 2.0 vCPU-hours."]}}